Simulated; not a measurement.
{"formula": "TlP4N7", "space_group": "Pmn2_1", "property": "electric field gradients and quadrupole couplings", "method": {"name": "r²SCAN", "program": "dft", "known_error": "In our tests on 74 crystals, 83 quadrupole couplings of various elements lay typically 10% from the measured ones, and within 25% four times in five, though small ones can be far off."}, "notes": ["The gradients are for atoms at rest. Vzz is the tensor's principal value of largest size. A coupling is the size of eQVzz/h, for the isotope's tabulated quadrupole moment Q (Stone, IAEA, INDC(NDS)-0833, 2021). A site's number counts its element's sites in the structure's order.", "Spin–orbit coupling is left out, which can move the gradients at and beside Tl. In our tests it moved some heavy elements' by next to nothing, and Bi's in Bi₂Se₃ by over half.", "We haven't compared a gradient at Tl with measurement, so the known error doesn't cover it.", "The remaining notes are on the crystal's structure and ground state.", "The gap in r²SCAN is typically 20 to 30% too narrow, by our tests.", "With spin–orbit coupling a gap in r²SCAN is usually too narrow, so it needn't be nearer the real one than the gap without."], "caution": "Some of these results are doubtful; see the notes after them.", "structure": {"cell": {"a": 12.23, "b": 4.989, "c": 4.68}, "sites": [["Tl", "2a", 0, 0.2058, 0], ["P", "4b", 0.1191, 0.6738, 0.4984], ["P", "4b", 0.2474, 0.8217, 0.0249], ["N", "2a", 0, 0.7444, 0.6096], ["N", "4b", 0.1346, 0.7526, 0.17], ["N", "4b", 0.1514, 0.3702, 0.5687], ["N", "4b", 0.2136, 0.8795, 0.6729]], "relaxed_in": "r²SCAN", "starting_structure": "a calculated one from the Alexandria database"}, "values": {"sites": {"Tl": {"Vzz_1e21_V_per_m2": -5.07, "asymmetry": 0.16}, "P1": {"Vzz_1e21_V_per_m2": 5.77, "asymmetry": 0.22}, "P2": {"Vzz_1e21_V_per_m2": -5.26, "asymmetry": 0.83}, "N1": {"Vzz_1e21_V_per_m2": 6.56, "asymmetry": 0.56, "Vzz_axis": "along a", "isotope": "14N", "quadrupole_coupling_size_MHz": 3.24, "highest_NQR_line_MHz": 2.89}, "N2": {"Vzz_1e21_V_per_m2": 5.46, "asymmetry": 0.43, "Vzz_axis": "at 27° to its shortest bond (to P)", "isotope": "14N", "quadrupole_coupling_size_MHz": 2.7, "highest_NQR_line_MHz": 2.32}, "N3": {"Vzz_1e21_V_per_m2": 5.88, "asymmetry": 0.23, "Vzz_axis": "at 19° to its shortest bond (to P)", "isotope": "14N", "quadrupole_coupling_size_MHz": 2.91, "highest_NQR_line_MHz": 2.34}, "N4": {"Vzz_1e21_V_per_m2": -9.12, "asymmetry": 0.12, "Vzz_axis": "at 85° to its shortest bond (to P)", "isotope": "14N", "quadrupole_coupling_size_MHz": 4.51, "highest_NQR_line_MHz": 3.51}}}, "ground_state": {"method": "r²SCAN", "program": "dft", "energy_above_hull_meV_per_atom": 7, "magnetic_order": "none"}, "notes_on_the_results": {"notes": ["By Löwdin's projections, N1's p orbital along the axis of Vzz holds 1.29 electrons, and the two across it 1.62 each on average; N3's p orbital along the axis of Vzz holds 1.30 electrons, and the two across it 1.62 each on average; N4's p orbital along the axis of Vzz holds 1.76 electrons, and the two across it 1.35 each on average. These counts move charge from anions to cations, so they compare only between sites with like neighbours, and to about 0.03 electron. In our tests such counts followed large changes of a gradient, but not always those of about 10%.", "Where the asymmetry is near 1, Vzz's sign and axis say little.", "The remaining notes are on the crystal's structure and ground state.", "The crystal lies 7 meV per atom above another structure of this formula, one built by analogy with a form of KP₄N₇, in space group Pnma."]}, "run_times": {"this_property": ["r²SCAN single point with electric field gradients (24 atoms, 128 k-points): 72 s on 4 vCPUs (Intel Xeon).", "r²SCAN single point (24 atoms, 128 k-points): 94 s on 4 vCPUs (Intel Xeon).", "Together these used 11 vCPU-minutes."]}}